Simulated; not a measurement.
{"formula": "LiSrTeI", "space_group": "R-3m", "property": "band gap", "method": {"name": "HSE06, without phonons or spin–orbit coupling, but for the values that name the coupling", "program": "dft", "known_error": "In our tests on 150 semiconductors to which it gave 1 to 4 eV, HSE06 missed the measured gap by 0.3 eV on average, and was up to about 1 eV too narrow in ionic ones."}, "notes": ["The change that spin–orbit coupling makes to the gap is from HSE06 made self-consistent with it.", "In our tests on 16 gaps under 4 eV, HSE06 with the coupling was 0.2 eV narrower than measured on average, and it can be 1 eV narrower in an ionic crystal.", "Coordinates of k are in the reciprocal axes of the conventional cell."], "values": {"band_gap_eV": 3.55, "gap_type": "indirect", "valence_top_at": "Γ", "conduction_bottom_at": "zone-boundary point k = (0, 0.5, 1)", "least_direct_gap_eV": 4.1, "least_direct_gap_at": "zone-boundary point k = (0, 0.5, 1)", "band_gap_with_spin_orbit_eV": 3.26, "least_direct_gap_with_spin_orbit_eV": 3.93}, "structure": {"cell": {"a": 4.671, "c": 44.066}, "sites": [["Li", "6c", 0, 0, 0.1881], ["Sr", "6c", 0, 0, 0.4134], ["Te", "6c", 0, 0, 0.1246], ["I", "6c", 0, 0, 0.295]], "relaxed_in": "r²SCAN+rVV10", "starting_structure": "a calculated one from the Alexandria database"}, "ground_state": {"method": "r²SCAN+rVV10", "program": "dft", "energy_above_hull_meV_per_atom": 31, "band_gap_eV": 3.16, "band_gap_with_spin_orbit_eV": 2.9, "magnetic_order": "none"}, "run_times": {"this_property": ["HSE06 single point with band energies (8 atoms, 16 k-points, bands at 2 k-points): 6 s on 16 vCPUs (AMD EPYC).", "HSE06 single point (8 atoms, 16 k-points): 6 s on 16 vCPUs (AMD EPYC).", "HSE06+SOC single point (8 atoms, 16 k-points): 22 s on 16 vCPUs (AMD EPYC).", "Together these used 9.1 vCPU-minutes."]}}